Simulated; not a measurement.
{"formula": "NaSb3F10", "space_group": "P6_3", "property": "second-order optical susceptibility", "method": {"name": "r²SCAN perturbation theory to third order, for the electrons at low frequency with the ions held", "program": "The DFT code, with our own scripts for the figures over directions", "known_error": "In our tests on 17 crystals with gaps over 1.5 eV in r²SCAN, a main entry was typically 15% from the one measured with infrared light and at worst 3 times it, in NaNO₂, and small entries were far rougher."}, "notes": ["The response has local fields but no excitons, and keeps r²SCAN's own gap, which is about 5.5 eV on its k-mesh, though a mesh can miss the band edges.", "d is half of χ⁽²⁾, in Voigt's notation with x along a and z along c. Symmetry, and Kleinman's at low frequency, gives the entries that aren't listed, and all change sign in the inverted crystal.", "A powder's d is Kurtz and Perry's root mean square over orientations, which ignores phase matching. The largest d is a size, without its sign.", "Miller's ratio is the powder's d over the cube of the mean linear susceptibility.", "The values leave out spin–orbit coupling.", "The remaining notes are on the crystal's structure and ground state.", "The gap of a halide in r²SCAN is typically 25 to 35% too narrow, by our tests."], "structure": {"cell": {"a": 8.226, "c": 7.634}, "sites": [["Na", "2b", "1/3", "2/3", 0], ["Sb", "6c", 0.1193, 0.3398, 0.4137], ["F", "2b", "1/3", "2/3", 0.4231], ["F", "6c", 0.0367, 0.5426, 0.8816], ["F", "6c", 0.1107, 0.8861, 0.8241], ["F", "6c", 0.1922, 0.3951, 0.1691]], "relaxed_in": "r²SCAN", "starting_structure": "a measured one from the Crystallography Open Database"}, "values": {"powder_d_pm_per_V": 0.21, "largest_d_with_pump_and_harmonic_polarised_alike_pm_per_V": 0.39, "light_polarised_for_that_d": "along c", "d_pm_per_V": {"d33": 0.39, "d31": -0.19}, "refractive_indices_for_light_polarised": {"across c": 1.621, "along c": 1.524}, "miller_ratio_pm_per_V": 0.06}, "ground_state": {"method": "r²SCAN", "program": "dft", "energy_above_hull_meV_per_atom": 0, "magnetic_order": "none"}, "run_times": {"this_property": ["r²SCAN DFPT Raman tensors and χ⁽²⁾ with their ground state (28 atoms, 2×2×2 k-mesh, 3×3×3 k-mesh for the density and further k-points of its own for the field's response): 85 s on 16 vCPUs (Intel Xeon)."]}}